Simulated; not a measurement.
{"formula": "Ca2RuN2", "space_group": "C2/m", "property": "electric field gradients and quadrupole couplings", "method": {"name": "r²SCAN", "program": "dft", "known_error": "In our tests on 74 crystals, none a known magnet or with a U, 83 quadrupole couplings lay typically 10% from the measured ones, but small ones can be far off, and in four salts with nearly degenerate d orbitals Fe's Mössbauer splittings were mostly 1.6 to 3 times too large."}, "notes": ["The gradients are for atoms at rest. Vzz is the tensor's principal value of largest size. A coupling is the size of eQVzz/h, for the isotope's tabulated quadrupole moment Q (Stone, IAEA, INDC(NDS)-0833, 2021). A site's number counts its element's sites in the structure's order.", "The gradients are those of the magnetic state, whose order, uneven filling of the orbitals or slight distortion can give a site a gradient or an asymmetry that the structure's symmetry forbids. Where it makes a site's atoms differ, the largest is given. An NQR line leaves out the hyperfine field of that order, which would split it.", "The remaining notes are on the crystal's structure and ground state.", "r²SCAN can give a metal moments that are too large, or that the real one lacks, and can choose the wrong order."], "caution": "Some of these results are doubtful; see the notes after them.", "structure": {"cell": {"a": 10.937, "b": 4.949, "c": 6.662, "beta": 118.84}, "sites": [["Ca", "4i", 0.0299, 0, 0.2677], ["Ca", "4i", 0.3211, 0, 0.8886], ["Ru", "4i", 0.3657, 0, 0.3752], ["N", "4i", 0.1833, 0, 0.1114], ["N", "4i", 0.4882, 0, 0.7175]], "relaxed_in": "r²SCAN", "starting_structure": "a calculated one from the Alexandria database"}, "values": {"sites": {"Ca1": {"Vzz_1e21_V_per_m2": -2.67, "asymmetry": 0.64, "isotope": "43Ca", "quadrupole_coupling_size_MHz": 2.64, "highest_NQR_line_MHz": 0.54}, "Ca2": {"Vzz_1e21_V_per_m2": -3.33, "asymmetry": 0.66, "isotope": "43Ca", "quadrupole_coupling_size_MHz": 3.28, "highest_NQR_line_MHz": 0.671}, "Ru": {"Vzz_1e21_V_per_m2": -14.9, "asymmetry": 0.36, "isotope": "101Ru", "quadrupole_coupling_size_MHz": 166, "highest_NQR_line_MHz": 48.6}, "N1": {"Vzz_1e21_V_per_m2": -0.95, "asymmetry": 0.09, "Vzz_axis": "towards a neighbouring Ru", "isotope": "14N", "quadrupole_coupling_size_MHz": 0.467, "highest_NQR_line_MHz": 0.361}, "N2": {"Vzz_1e21_V_per_m2": 2.49, "asymmetry": 0.06, "Vzz_axis": "at 31° to its shortest bond (to Ru)", "isotope": "14N", "quadrupole_coupling_size_MHz": 1.23, "highest_NQR_line_MHz": 0.941}}}, "ground_state": {"method": "r²SCAN", "program": "dft", "energy_above_hull_meV_per_atom": 84, "magnetic_order": "antiferromagnetic"}, "notes_on_the_results": {"notes": ["By Löwdin's projections, N1's p orbital along the axis of Vzz holds 1.41 electrons, and the two across it 1.41 each on average; N2's p orbital along the axis of Vzz holds 1.30 electrons, and the two across it 1.41 each on average. These counts move charge from anions to cations, so they compare only between sites with like neighbours, and to about 0.03 electron. In our tests an imbalance of under 0.2 electron followed the gradient poorly.", "At Ca1, Ca2 and Ru, a coarser mesh of k-points may change the gradient by up to a quarter, or by 0.04 × 10²¹ V/m² where it is small.", "The remaining notes are on the crystal's structure and ground state.", "The ground state leaves out spin–orbit coupling, which is strong on Ru, and can change or remove the moments, and with them the order and any gap."]}, "run_times": {"this_property": ["r²SCAN single point with electric field gradients, 2 runs (20 atoms, spin-polarised): 37 s (280 k-points) and 68 s (600 k-points) on 16 vCPUs (AMD EPYC).", "r²SCAN single point (20 atoms, 280 k-points, spin-polarised): 38 s on 16 vCPUs (AMD EPYC).", "Together these used 38 vCPU-minutes."]}}